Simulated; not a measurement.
{"formula": "Cu2P7", "space_group": "C2/m", "property": "point defect", "of": {"defect": "S on P's site", "site": ["P", "8j", 0.1195, 0.3425, 0.1692]}, "method": {"name": "HSE06 supercell at one k-point, with the atoms held where r²SCAN left them after a search in PBEsol, and corrected for its size", "program": "VASP 6.6.1, with our DFT code for the band gap and the permittivities, and pydefect 0.10.1 for the correction"}, "notes": ["Only the nearest neighbours are listed, so longer bonds may be left out."], "caution": "Some of these results are doubtful; see the notes after them.", "structure": {"cell": {"a": 12.646, "b": 7.243, "c": 14.646, "beta": 107.51}, "sites": [["Cu", "4i", 0.0337, 0, 0.3557], ["Cu", "4i", 0.1562, 0, 0.9669], ["Cu", "4i", 0.2813, 0, 0.5732], ["Cu", "4i", 0.3809, 0, 0.2061], ["P", "4i", 0.1042, 0, 0.796], ["P", "4i", 0.2233, 0, 0.4074], ["P", "4i", 0.3462, 0, 0.0442], ["P", "4i", 0.472, 0, 0.6445], ["P", "8j", 0.0192, 0.2538, 0.5781], ["P", "8j", 0.0924, 0.2646, 0.0181], ["P", "8j", 0.1195, 0.3425, 0.1692], ["P", "8j", 0.2017, 0.2422, 0.6225], ["P", "8j", 0.2053, 0.2346, 0.7758]], "relaxed_in": "r²SCAN", "starting_structure": "a calculated one from the Materials Project"}, "values": {"host_band_gap_eV": 1.29, "stable_charges": [1, 0, -1], "transition_levels": [{"charges": "+1/0", "above_valence_band_eV": 0.32, "below_conduction_band_eV": 0.96}, {"charges": "0/-1", "above_valence_band_eV": 0.88, "below_conduction_band_eV": 0.4}]}, "ground_state": {"method": "r²SCAN", "program": "our DFT code", "energy_above_hull_meV_per_atom": 0, "magnetic_order": "none"}, "notes_on_the_results": {"notes": ["Charges from +1 to −1 were calculated, in a supercell of 108 atoms whose images lie 12.6 Å apart. There, at one mean-value k-point, away from Γ, VASP relaxed twelve defect structures with PBEsol, and then, with r²SCAN, the best at each charge that the defect held. A relaxation stops, often at its first step in the second functional, once it is predicted to gain under 4 meV more in the first or 8 meV in the second, and that gain is counted. One that runs out of steps may have up to 50 meV left. The size correction (after Kumagai and Oba) uses a static permittivity of 12.8 to 13.3 by axis. Of three sites it is on the one that is lowest at a charge of +1, by 0.22 and 0.26 eV in PBEsol. Its other charges were started only there, and on another site its levels may differ. Of the nine sites that P has, only three were calculated.", "VASP then ran HSE06 on three of the defect's structures and on the perfect cell, with the atoms held. Those are the states that were stable in r²SCAN or might become so, and the hybrid hasn't tested any other charge. The valence-band top is the perfect cell's highest level, moved by r²SCAN's step from its k-point to the true top, and the gap of 1.3 eV is HSE06's by our DFT code.", "As the Fermi level rises through the gap, the defect's charge goes from +1 to 0, then −1. (+1/0) lies 0.32 eV above the valence-band top and 0.96 eV below the conduction-band bottom. (0/−1) lies 0.88 eV above the valence-band top and 0.40 eV below the conduction-band bottom.", "Counting from the valence-band top, the study from r²SCAN's energies, in the same gap, has (+1/0) at 0.29 eV; (0/−1) at 0.95 eV.", "At a charge of +1, it has 3 P at 2.17 to 2.34 Å, where P had 3 P at 2.19 to 2.28 Å. At a charge of 0, with one unpaired electron and 52% of the atoms' spin on one P, it has 2 P at 2.12 Å, where P had 3 P at 2.19 to 2.28 Å (of which 1 P is now 3.27 Å away), and lies 0.4 Å off the site. At a charge of −1, it has 2 P at 2.12 Å, where P had 3 P at 2.19 to 2.28 Å (of which 1 P is now 3.55 Å away), and lies 0.5 Å off the site, and one P atom has moved 0.8 Å away from the defect's site.", "The remaining notes are on the crystal's structure and ground state.", "At its size, the gap in r²SCAN is typically 20 to 40% too narrow, by our tests, and can be under half the real one."], "on_the_method": {"known_error": "Twenty donors' levels were 0.13 eV from measured ones on average, but the eight deeper than 0.1 eV were 0.3 off and the worst 1.2."}}, "run_times": {"this_property": ["Our DFT code, r²SCAN single point (36 atoms, 15 k-points): 27 s on 4 vCPUs (Intel Xeon Platinum 8223CL).", "Our DFT code, HSE06 single point with band energies (36 atoms, 30 k-points, bands at 1 k-point): 8.2 min on 32 vCPUs (Intel Xeon).", "Our DFT code, r²SCAN single point with band energies (36 atoms, 32 k-points, bands at 4 k-points): 19 s on 4 vCPUs (AMD EPYC 9R45).", "Our DFT code, r²SCAN DFPT Γ-point phonons, permittivity and Born charges with their ground state (36 atoms, 64 k-points, further k-points of its own for the field's response): 10 min on 16 vCPUs (Intel Xeon 6975P-C).", "pydefect, finite-size charge corrections, 13 runs: 2 to 3 s each on 4 vCPUs, summing to 29 s.", "Its runs, timed or not, include those on the perfect crystal, and the semilocal search for the defect's structures."]}}